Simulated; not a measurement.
{"formula": "KInPaCl6", "space_group": "P-31c", "property": "effective masses", "method": {"name": "r²SCAN+rVV10 without spin–orbit coupling or phonons, as the bare bands' conductivity masses, averaged over each edge's carriers at 300 K", "program": "The DFT code and BoltzTraP2 26.3.1"}, "notes": ["A carrier's mass is the harmonic mean over directions.", "The distance to the next band is the least at one k-point, among the states within 0.1 eV of the edge.", "A density-of-states mass is that of one band with both spins which would hold as many carriers.", "The moments are held in their order, which a real crystal may have lost at 300 K. Another order, even of nearly the same energy, can halve or double a heavy mass.", "Values are capped at 50 mₑ. A heavier mass is only rough, and the interpolation's noise can make it far too light.", "In reality an actinide's 5f bands are much changed by spin–orbit coupling and by correlation, which are left out, so the figures for any edge that is made of them are only a rough guide.", "The remaining notes are on the crystal's structure and ground state.", "Few compounds of Pa have been made, so a missing competing phase is likelier than usual.", "A partly filled 5f shell has several states in r²SCAN, and a calculation can end in one that is up to 0.1 eV per atom above the lowest, with another gap and another ranking of the magnetic orders.", "r²SCAN puts the filled 5f levels of protactinium too high and the empty ones too low, so the real gap may be much wider than r²SCAN's, as it was by 1.5 to 2 eV in our tests of three dioxides.", "With spin–orbit coupling a gap in r²SCAN+rVV10 is usually too narrow, so it needn't be nearer the real one than the gap without.", "r²SCAN+rVV10 can choose the wrong magnetic order, or give one to a crystal that really has none."], "caution": "Some of these results are doubtful; see the notes after them.", "structure": {"cell": {"a": 7.672, "c": 11.839}, "sites": [["K", "2c", "1/3", "2/3", 0.25], ["In", "2b", 0, 0, 0], ["Pa", "2d", "2/3", "1/3", 0.25], ["Cl", "12i", 0.0451, 0.3827, 0.6241]], "relaxed_in": "r²SCAN+rVV10", "starting_structure": "a calculated one from the Alexandria database"}, "values": {"electron_mass_mₑ": 24, "electron_masses_by_direction_mₑ": {"in the ab plane": 26, "along c": 21}, "electron_density_of_states_mass_mₑ": 15, "effective_density_of_conduction_states_at_300_K_per_cm3": 1.5e+21, "conduction_bottom_at": "M", "distance_to_the_next_conduction_band_of_its_spin_eV": 0.0, "distance_to_the_conduction_bottom_of_the_other_spin_eV": 0.34, "hole_mass_mₑ": "over 50", "hole_masses_by_direction_mₑ": {"in the ab plane": "over 50", "along c": "over 50"}, "hole_density_of_states_mass_mₑ": 21, "effective_density_of_valence_states_at_300_K_per_cm3": 2.4e+21, "valence_top_at": "Γ", "distance_to_the_next_valence_band_of_its_spin_eV": 0.0, "distance_to_the_valence_top_of_the_other_spin_eV": 1.52}, "ground_state": {"method": "r²SCAN+rVV10", "program": "dft", "energy_above_hull_meV_per_atom": 32, "magnetic_order": "ferromagnetic", "kind_of_order_is_decided_in_this_method": false}, "notes_on_the_results": {"notes": ["The valence band comes within 0.02 eV of its top at M too.", "Holes, whose edge lies at Γ: 3300 mₑ in the ab plane and 1600 along c, with a harmonic mean of 2400. Their band comes within 0.02 eV of that edge at M, where the gap counts as direct. Their density-of-states mass, that of one band with both spins which would hold as many carriers as all their valleys do, is 21.2 mₑ. At the edge's own wavevector, the next band of its spin lies 0.01 eV lower. Among the states within 0.1 eV of the edge, that vertical distance falls to zero. The other spin's edge lies about 1.52 eV lower.", "The gap of these bands, 1.29 eV, is well under HSE06's, 3.37, so their edges may be other states than the real ones, or have other shapes.", "A check of the slopes at some points suggests that the interpolation makes the holes about 8% too light.", "The remaining notes are on the crystal's structure and ground state.", "The ground state's moments on protactinium are the spins alone, without the orbital moments that spin–orbit coupling brings. The real moments on protactinium, and their order, may be quite different, or they may vanish.", "The magnetic order is undecided, since the lowest states are too close to rank with confidence. The spins lie 7.4 Å or more apart and hardly couple, so they would be paramagnetic at all but the lowest temperatures."], "on_the_method": {"known_error": "We have no test on magnets or on bands as narrow as its electrons' and holes', whose masses depend strongly on the functional, and whose real carriers often hop as small polarons."}}, "run_times": {"this_property": ["r²SCAN+rVV10 single point with band energies, 4 runs (18 atoms, 81 k-points, spin-polarised): from 22 s (bands at 24 k-points) to 1.8 min (bands at 320 k-points) on 16 vCPUs, summing to 4.2 min.", "BoltzTraP2, band interpolation and Boltzmann transport (18 atoms, 20 bands, 59 irreducible k-points): 6 s on 4 vCPUs (AMD EPYC).", "Together these used 68 vCPU-minutes."]}}